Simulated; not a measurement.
{"formula": "NbFeNiAl", "space_group": "F-43m", "property": "band gap", "method": {"name": "HSE06, without phonons or spin–orbit coupling", "program": "dft", "known_error": "In our tests HSE06 and r²SCAN disagreed on which magnets are half-metals, as on Co₂MnSi and Co₂FeSi, and we have no test of one spin's gap against measurement."}, "notes": ["HSE06 exaggerates a metal's splitting of the spins, and can make a half-metal of one that really has no such gap, or no moments.", "The remaining notes are on the crystal's structure and ground state.", "r²SCAN puts the magnetic metals Cr, Fe and Co too low in energy beside many of their compounds, so one that has been made can seem unstable, most of all where that element is among its competing phases.", "r²SCAN can give a metal moments that are too large, or that the real one lacks, and can choose the wrong order."], "caution": "The crystal's structure or ground state is in some doubt; see the notes after the results.", "structure": {"cell": {"a": 5.962}, "sites": [["Nb", "4a", 0, 0, 0], ["Fe", "4c", 0.25, 0.25, 0.25], ["Ni", "4d", 0.75, 0.75, 0.75], ["Al", "4b", 0.5, 0.5, 0.5]], "relaxed_in": "r²SCAN", "starting_structure": "a calculated one from the Open Quantum Materials Database"}, "values": {"band_gap_eV": 0.0, "gap_of_one_spin_eV": 0.99}, "ground_state": {"method": "r²SCAN", "program": "dft", "energy_above_hull_meV_per_atom": 39, "band_gap_eV": 0.0, "magnetic_order": "ferromagnetic", "kind_of_order_is_decided_in_this_method": false}, "notes_on_the_results": {"notes": ["It is a half-metal in HSE06: the minority spin has a gap of 0.99 eV, with the Fermi level about 0.2 eV above the gap's lower edge.", "In r²SCAN it is a half-metal too.", "The remaining notes are on the crystal's structure and ground state.", "The magnetic order is undecided, since the lowest states are too close to rank with confidence."]}, "run_times": {"this_property": ["HSE06 single point with band energies (4 atoms, 7×7×7 k-mesh, bands at 3 k-points, spin-polarised): 22 s on 16 vCPUs (AMD EPYC).", "HSE06 single point (4 atoms, 7×7×7 k-mesh, spin-polarised): 14 s on 16 vCPUs (AMD EPYC).", "Together these used 9.6 vCPU-minutes."]}}